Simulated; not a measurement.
{"formula": "YTiIrO6", "space_group": "C2/c", "property": "band gap", "method": {"name": "HSE06, without phonons or spin–orbit coupling", "program": "dft", "known_error": "In our one test on a magnet of a 4d or 5d metal HSE06's gap was about 2 eV wider than the measured one, and in 44 magnetic insulators of 3d metals it missed by 0.7 eV on average."}, "notes": ["HSE06's band edges were sought on its k-mesh, at points where the ground state's bands lie at or near their edges, and where its own levels pointed to a narrower gap. So a place that symmetry doesn't fix is usually taken from those bands, and is only rough.", "HSE06 with spin–orbit coupling isn't set up here for magnets.", "Spin–orbit coupling, which is left out, may change this gap.", "An atomic sphere holds only a third to three quarters of a 4d or 5d ion's spin.", "Coordinates of k are in the reciprocal axes of the conventional cell.", "The remaining notes are on the crystal's structure and ground state.", "The magnetic orders were compared without spin–orbit coupling, which is strong on Ir, and can change which is lowest.", "r²SCAN can choose the wrong magnetic order, or give one to a crystal that really has none."], "caution": "Some of these results are doubtful; see the notes after them.", "values": {"band_gap_eV": 1.59, "gap_type": "indirect", "valence_top_at": "near k = (0.56, 0, −0.38)", "conduction_bottom_at": "zone-boundary point k = (0, 1, 0)", "least_direct_gap_eV": 1.71, "least_direct_gap_at": "near k = (0.56, 0, −0.38)", "band_gap_with_spin_orbit_eV": null, "sizes_of_the_largest_moments_within_atomic_spheres_μB": {"Ir": 0.88, "O": 0.2}}, "structure": {"cell": {"a": 5.071, "b": 8.853, "c": 9.848, "beta": 91.01}, "sites": [["Y", "4a", 0, 0, 0], ["Ti", "4e", 0, 0.3454, 0.25], ["Ir", "4e", 0, 0.6651, 0.25], ["O", "8f", 0.1398, 0.4994, 0.1351], ["O", "8f", 0.1779, 0.1758, 0.6425], ["O", "8f", 0.1813, 0.1772, 0.1437]], "relaxed_in": "r²SCAN", "starting_structure": "a calculated one from the Alexandria database"}, "ground_state": {"method": "r²SCAN", "program": "dft", "energy_above_hull_meV_per_atom": 64, "band_gap_eV": 0.42, "band_gap_with_spin_orbit_eV": 0.36, "magnetic_order": "antiferromagnetic"}, "notes_on_the_results": {"notes": ["HSE06 can hold up moments and open a false gap in a compound of a 4d or 5d metal that is really a metal, as many ruthenates and molybdates are.", "The remaining notes are on the crystal's structure and ground state.", "The crystal's relaxation began in space group P-31c with 18 atoms in the primitive cell, and didn't keep that symmetry.", "By the formula's charges, its Ir has four 5d electrons, and in an octahedron spin–orbit coupling usually leaves such an ion with no moment (J = 0). So the real crystal may well have no moments on Ir, and no order of them. In our tests K₂OsBr₆ and Ba₂YIrO₆ kept their moments even with the coupling, though both are really non-magnetic (Warzanowski et al., doi:10.1103/PhysRevB.108.125120, 2023; and Hammerath et al., arXiv:1707.06027, 2017)."]}, "run_times": {"this_property": ["HSE06 single point with band energies (18 atoms, 32 k-points, bands at 3 k-points, spin-polarised): 63 s on 16 vCPUs (AMD EPYC)."]}}